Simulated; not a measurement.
{"formula": "Sr3YPd8", "space_group": "R3m", "property": "plasma frequency and Fermi velocity", "method": {"name": "r²SCAN", "program": "The DFT code and BoltzTraP2 26.3.1", "known_error": "In our tests on 28 metals, its plasma frequencies missed the measured ones by 13% in the median and were mostly too high, most of all in the magnets Fe and FeSn, at 1.7 and 2.6 times the measured."}, "notes": ["BoltzTraP2 interpolated the bands from 266 irreducible k-points. The sums over the Fermi surface are at 300 K, without spin–orbit coupling. The plasma frequency is Drude's, unscreened. All electrons are taken to have one mean free path λ, which isn't calculated. Correlations that make electrons heavier are left out."], "values": {"plasma_frequency_eV": 3.07, "rms_fermi_velocity_1e5_m_per_s": 3.55, "resistivity_times_mean_free_path_1e-16_ohm_m2": 21.2, "lowest_plasma_frequency_eV": 2.88, "highest_plasma_frequency_eV": 3.15, "resistivity_times_mean_free_path_along_best_axis_1e-16_ohm_m2": 20.4, "resistivity_times_mean_free_path_along_worst_axis_1e-16_ohm_m2": 23.0}, "structure": {"cell": {"a": 5.519, "c": 27.065}, "sites": [["Sr", "3a", 0, 0, 0], ["Sr", "3a", 0, 0, 0.1243], ["Sr", "3a", 0, 0, 0.4977], ["Y", "3a", 0, 0, 0.6234], ["Pd", "3a", 0, 0, 0.3109], ["Pd", "3a", 0, 0, 0.8115], ["Pd", "9b", 0.1653, 0.8347, 0.897], ["Pd", "9b", 0.1686, 0.8314, 0.3922]], "relaxed_in": "r²SCAN", "starting_structure": "a calculated one from the Alexandria database"}, "ground_state": {"method": "r²SCAN", "program": "dft", "energy_above_hull_meV_per_atom": 52, "magnetic_order": "none"}, "notes_on_the_results": {"notes": ["The plasma frequency is 3.15 eV in the ab plane and 2.88 along c, with a root mean square of 3.07. On their own k-mesh, these sums have 0.57 states per eV and atom at the Fermi level.", "The resistivity times λ is 20.4 × 10⁻¹⁶ Ω m² in the ab plane and 23.0 along c, with a harmonic mean of 21.2."]}, "run_times": {"this_property": ["r²SCAN single point with band energies (12 atoms, 196 k-points, bands at 42 k-points): 27 s on 4 vCPUs (AMD EPYC).", "r²SCAN single point with band energies, 4 runs (12 atoms, 196 k-points): from 18 s (bands at 98 k-points) to 42 s (bands at 320 k-points) on 16 vCPUs (AMD EPYC), summing to 2.2 min.", "BoltzTraP2, band interpolation and Boltzmann transport, 3 runs (12 atoms, 8 bands): from 3 s (42 irreducible k-points) to 4 s (266 irreducible k-points) on 4 vCPUs (Intel Xeon), summing to 10 s.", "Together these used 38 vCPU-minutes."]}}